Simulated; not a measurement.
{"formula": "Sc8MnGa2", "space_group": "Immm", "property": "magnetic ground state among collinear orders", "method": {"name": "r²SCAN", "program": "dft", "known_error": "On metals of V to Ni other than oxides and halides in our tests, it told rightly whether a magnet has a net moment or is an antiferromagnet in 82 of 96, made strong magnets' net moments 14% too large on average, and gave moments to 13 of 22 that have no magnetic order. Its competing phases and elements may have used any of our builds. Put on one zero, their energies agreed within 0.13 meV per atom in nine of ten, but about one magnetic run in fifty ended in another state."}, "notes": ["The moments are spins alone, and a site's is that within a sphere whose radius is about 0.4 of its atom's shortest bond.", "A label such as Sc1 counts that element's sites, in the structure's order.", "Plain r²SCAN's moments in the antiferromagnetic metals that we tested were about right where the measured ones are large, but 1 to 2 μB too high where those are about 2 μB or less. Plain r²SCAN also gives moments, small or large, to many metals that have no magnetic order."], "caution": "Some of these results are doubtful; see the notes after them.", "values": {"magnetic_order": "antiferromagnetic", "kind_of_order_is_decided_in_this_method": true, "net_moment_μB_per_formula_unit": 0.0, "site_moments_μB": {"Sc1": [0.58, -0.58], "Sc2": [0.51, -0.51], "Sc3": [0.28, -0.28], "Mn": [3.99, -3.99]}, "list_of_orders": [{"order": "the ground state's order (spins opposed in none of the Mn–Mn pairs at 4.59 Å, none at 7.42 Å and all at 8.24 Å)", "energy_meV_per_magnetic_atom": -25}, {"order": "parallel spins on Mn with Sc1 and Sc2 opposed", "energy_meV_per_magnetic_atom": 0}, {"order": "spins opposed in none of the Mn–Mn pairs at 4.59 Å, all at 7.42 Å and half at 8.24 Å", "energy_meV_per_magnetic_atom": 30}, {"order": "spins opposed in all of the Mn–Mn pairs at 4.59 Å, none at 7.42 Å and half at 8.24 Å", "energy_meV_per_magnetic_atom": 120}]}, "structure": {"cell": {"a": 4.616, "b": 7.432, "c": 13.854}, "sites": [["Sc", "4g", 0, 0.297, 0], ["Sc", "4i", 0, 0, 0.1475], ["Sc", "8l", 0, 0.2179, 0.3484], ["Mn", "2b", 0, 0.5, 0.5], ["Ga", "4j", 0.5, 0, 0.3056]], "relaxed_in": "r²SCAN", "starting_structure": "a calculated one from the Alexandria database"}, "ground_state": {"method": "r²SCAN", "program": "dft", "energy_above_hull_meV_per_atom": 62}, "notes_on_the_results": {"notes": ["By their coarse meshes of k-points, the list's energies can be several meV off.", "The crystal's relaxation moved far from the starting structure.", "Spins are parallel out to 7.43 Å, and opposed in all of the Mn–Mn pairs at 8.19 Å and in none at 8.75 Å. The spins form alternating (001) layers, 6.9 Å apart.", "This is the lowest state found from ten collinear starts. The list's distances and energies, per Mn, are from rougher runs with fewer k-points, on the structure relaxed from parallel spins. With the two compared states relaxed and with the full k-points, this state lies 29 meV per Mn below the state whose large Mn spins are parallel. The list leaves out further states, from +144 up."]}}